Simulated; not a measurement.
{"formula": "C4H8CuN2O6", "space_group": "P2_1/c", "property": "band gap", "method": {"name": "HSE06, without phonons or spin–orbit coupling", "program": "dft", "known_error": "In our tests on nine magnetic oxides of copper, HSE06's gap was always wider than the measured one, by 1.4 eV on average."}, "notes": ["Excitations within a partly filled d shell can absorb light far below this gap.", "Coordinates of k are in the reciprocal axes of the conventional cell.", "The remaining notes are on the crystal's structure and ground state.", "r²SCAN binds monovalent Cu in oxides too weakly against divalent Cu and the metal, by about 0.1 eV for each Cu atom in our test against measurement. So it makes Cu₂O unstable against CuO and Cu, though the real one is stable.", "r²SCAN+rVV10 can choose the wrong magnetic order, or give one to a crystal that really has none."], "values": {"band_gap_eV": 4.32, "gap_type": "direct", "valence_top_at": "zone-boundary point k = (0.5, 0.5, −0.5)", "conduction_bottom_at": "zone-boundary point k = (0.5, 0.5, −0.5)", "least_direct_gap_eV": 4.32, "sizes_of_the_largest_moments_within_atomic_spheres_μB": {"Cu": 0.78}}, "structure": {"cell": {"a": 7.595, "b": 7.839, "c": 7.84, "beta": 112.84}, "sites": [["N", "4e", 0.3695, 0.0905, 0.7575], ["H", "4e", 0.0945, 0.7237, 0.8204], ["H", "4e", 0.2645, 0.1342, 0.6393], ["H", "4e", 0.3369, 0.0357, 0.8599], ["H", "4e", 0.4243, 0.6846, 0.8245], ["Cu", "2a", 0, 0, 0], ["C", "4e", 0.0129, 0.2054, 0.293], ["C", "4e", 0.4493, 0.623, 0.7096], ["O", "4e", 0.076, 0.2305, 0.9531], ["O", "4e", 0.0705, 0.0642, 0.2589], ["O", "4e", 0.3141, 0.5883, 0.5622]], "relaxed_in": "r²SCAN+rVV10", "starting_structure": "a measured one from the Crystallography Open Database"}, "ground_state": {"method": "r²SCAN+rVV10", "program": "dft", "energy_above_hull_meV_per_atom": 155, "band_gap_eV": 1.52, "magnetic_order": "antiferromagnetic"}, "run_times": {"this_property": ["HSE06 single point with band energies (42 atoms, 20 k-points, bands at 6 k-points, spin-polarised): 96 s on 16 vCPUs (AMD EPYC)."]}}